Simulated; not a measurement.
{"formula": "Cu2InGaS4", "space_group": "I-42m", "property": "band gap", "method": {"name": "HSE06, without phonons or spin–orbit coupling, but for the values that name the coupling", "program": "dft", "known_error": "In our tests on 80 compounds of Cu or Ag, HSE06 missed the measured gap by 0.35 eV on average, and was usually too narrow."}, "values": {"band_gap_eV": 1.43, "gap_type": "direct", "valence_top_at": "Γ", "conduction_bottom_at": "Γ", "least_direct_gap_eV": 1.43, "band_gap_with_spin_orbit_eV": 1.41}, "structure": {"cell": {"a": 5.427, "c": 10.775}, "sites": [["Cu", "4d", 0, 0.5, 0.25], ["In", "2a", 0, 0, 0], ["Ga", "2b", 0, 0, 0.5], ["S", "8i", 0.2346, 0.2346, 0.3672]], "relaxed_in": "r²SCAN", "starting_structure": "a calculated one from the Alexandria database"}, "ground_state": {"method": "r²SCAN", "program": "dft", "energy_above_hull_meV_per_atom": 3, "band_gap_eV": 0.59, "magnetic_order": "none"}, "notes_on_the_results": {"notes": ["The gap with spin–orbit coupling is HSE06's, less the 0.02 eV that the coupling takes from the gap in r²SCAN on this structure."]}, "run_times": {"this_property": ["HSE06 single point with band energies (8 atoms, 5×5×5 k-mesh, bands at 1 k-point): 29 s on 16 vCPUs (AMD EPYC).", "r²SCAN+SOC single point with band energies (8 atoms, 5×5×5 k-mesh, with a search for the band edges over many further k-points): 17 s on 16 vCPUs (AMD EPYC).", "Together these used 12 vCPU-minutes.", "Of these, the runs added for a study of the band edges with spin–orbit coupling (methods run: r²SCAN+SOC) used 4.5 vCPU-minutes.", "A calculation may also rest on runs that weren't added for it."]}}